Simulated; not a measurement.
{"step": "Mo(PF3)3* → Mo(PF3)2* + PF3*", "face": "Mo₃Si(110)", "about": "Part of a network of reactions for the thermal atomic layer deposition of Mo3Si on itself. The slab was cut from the crystal at rev-vdW-DF2's lattice (a = 4.891 Å), and is 6.7 Å thick, with its lowest 44% of atoms held and Si outermost. In rev-vdW-DF2 it had the lowest surface energy of 15 endings of 5 low-index faces that aren't polar, each in its smallest cell, at chemical potentials midway between those of the film's equilibria with its two neighbouring solids. In rev-vdW-DF2's tests of this slab with Cl, CO and an adatom, a finer k-mesh than the energies' moved an energy of adsorption by up to 0.008 eV (0.5%), a wider cell (where the site was the same) by 0.005 eV (0.3%), and more held layers by 0.05 eV (3.1%), where the percentages are of those energies' mean size.", "method": "Plane-wave PAW DFT in our DFT code. rev-vdW-DF2 made the structures and vibrations, from starts that learned potentials proposed, and r²SCAN+rVV10, optB88-vdW and RPBE are single points on those structures. optB88-vdW is close kin to rev-vdW-DF2, so their agreement shows little, and RPBE has no dispersion, so it binds large fragments too weakly. A star marks what is adsorbed. Each fragment is alone in its cell on a clean face, where a film that grows is crowded and rough. Energies are electronic, with no zero-point energy unless they say so. The slab is Mo72Si36, with its lowest 48 atoms held, in a cell of 2.03 nm² by 25 Å, with a dipole correction. Its k-mesh is 2×2 shifted for structures and 2×2 shifted for energies, which are extrapolated from a Gaussian smearing of 0.2 eV. Each energy had a search for lower electronic states. rev-vdW-DF2's also tested for a magnet, and the other methods have spin only where it found one. Wavenumbers are with the slab held still, so by the reduced mass the stretch of a bond to one of its atoms is too low, by up to about half where that atom is much the lighter. Reactants and products are each at their lowest found, and apart, from runs that aren't among those timed here. Atoms count as bonded within 1.22 times the sum of their covalent radii plus 0.1 Å, and hollows of different stacking aren't told apart.", "search": "The learned potential PET-MAD began 18 scans and 40 guesses with the bonds half made, and refined the lowest, which it also tried at 24 other places. Another learned potential climbed from 32 copies of the lowest tops. DFT tried 3 of the lowest paths, and a lower one may exist. Moves between sites and conformers are taken to be faster than the step. One calculator jumped between all these structures, which is the likely cause of any warning on its trajectory's energy.", "known_errors": ["Against 15 barriers of small molecules on Ru, Rh, Ir and NiAl, derived from measurements (three are those of functionals that match molecular beams, one of them RPBE), the mean absolute error was 0.41 eV (46% of the mean size) in rev-vdW-DF2, 0.50 (55%) in r²SCAN+rVV10, 0.35 (39%) in optB88-vdW and 0.16 (18%) in RPBE. On average rev-vdW-DF2 put the 7 from the gas 0.56 eV (77%) too low, the 5 splittings on the surface 0.29 eV (31%) too low and the 3 recombinations 0.28 eV (22%) too high. In rev-vdW-DF2, 29 differences between them of over 0.2 eV (0.87 on average) were 58% off, and 86% had the right sign. So rev-vdW-DF2 missed our pass mark (0.2 eV and 25%, with differences under 50% off and 85% right in sign). RPBE met it. Trends between faces are barely tested. No measured case had a halogen, a precursor or a large ligand, or was on Mo or a silicide.", "In all 26 whole reactions that were checked against tabulated enthalpies (of metal halides, carbonyls and RuO₄), all four methods put the way from the gaseous precursor to the film too far uphill, by a mean 1.6 to 1.9 eV a molecule (47% to 57% of the mean size). Their spread doesn't show this error, and how it's shared among the steps is unknown.", "A random 162 steps were searched again on PET-MAD alone, about three times as hard and from another seed. In rev-vdW-DF2 its top was over 0.1 eV lower (about 14% of a typical barrier) in 24, and that much higher in 11. Only 10 of the lower ones were converged saddles that lead to the products, and those were at most 0.5 eV lower.", "As a test of the program alone, VASP made r²SCAN+rVV10 single points on the same structures for 1099 steps of smaller fragments without spin. Its barriers differed from our DFT code's by a mean 0.004 eV (0.6% of their mean size), and by at most 0.03."], "outcome": "The top is a saddle that was converged on DFT's forces, with a negative curvature along its mode. DFT relaxations from its two sides gave the structures before and after it. Those could stop at 0.05 eV/Å, so either may be a shelf and no true minimum.", "top_above_the_reactants_eV": {"rev-vdW-DF2": 1.26, "r²SCAN+rVV10": 1.48, "optB88-vdW": 1.21, "RPBE": 1.14, "range": "0.34 eV, 27% of their mean size (0.27 eV without RPBE)"}, "reaction_energy_eV": {"rev-vdW-DF2": 0.13, "r²SCAN+rVV10": 0.24, "optB88-vdW": 0.15, "RPBE": -0.1, "range": "0.34 eV, 219% of their mean size (0.11 eV without RPBE)", "signs": "differ, but only by RPBE's"}, "rates": {"about": "By transition-state theory, at kT/h over the highest in free energy of the top and the two sides, with no tunnelling, diffusion or count of equivalent paths. Where two fragments meet, a constant is per site, and is to be multiplied by both coverages. The adsorbate's atoms vibrate harmonically on a rigid slab, with imaginary modes and those under 50 cm⁻¹ raised to that, which understates the entropy of what is loosely bound.", "°C": [200, 300, 400], "forward": {"rev-vdW-DF2_zero_point_change_to_the_top_eV": -0.04, "rev-vdW-DF2_prefactor_over_the_top_at_300_°C_per_s": "5.7e+13", "log10_rate_constant_per_s": {"rev-vdW-DF2": [0.7, 3.1, 4.7], "r²SCAN+rVV10": [-1.6, 1.1, 3.1], "optB88-vdW": [1.2, 3.5, 5.0], "RPBE": [2.0, 4.1, 5.6], "range": [3.6, 3.0, 2.5], "range_without_RPBE": [2.8, 2.4, 1.9]}}, "backward": {"rev-vdW-DF2_zero_point_change_to_the_top_eV": -0.03, "rev-vdW-DF2_prefactor_over_the_top_at_300_°C_per_s": "1.5e+13", "log10_rate_constant_per_s": {"rev-vdW-DF2": [1.4, 3.5, 5.0], "r²SCAN+rVV10": [0.3, 2.6, 4.2], "optB88-vdW": [2.2, 4.1, 5.5], "RPBE": [0.3, 2.6, 4.2], "range": [1.9, 1.5, 1.3], "range_without_RPBE": [1.9, 1.5, 1.3]}}}, "in_rev-vdW-DF2": {"apart": {"Mo(PF3)3*": "Mo to 3 Mo and 3 Si", "Mo(PF3)2*": "Mo to 3 Mo and 3 Si", "PF3*": "P to 1 Mo"}, "along_the_path": {"before": {"eV_against_the_top_on_the_structures_mesh": -1.25, "parting_Mo1–P3_Å": 2.32, "bonded": "Mo to 3 Mo and 3 Si"}, "top": {"eV_against_the_top_on_the_structures_mesh": 0.0, "parting_Mo1–P3_Å": 3.37, "bonded": "Mo to 3 Mo and 3 Si"}, "after": {"eV_against_the_top_on_the_structures_mesh": -1.09, "parting_Mo1–P3_Å": 4.14, "bonded": "Mo to 3 Mo and 3 Si; P to 1 Mo"}}, "at_the_top": {"bonds_to_the_slab_Å": {"Mo1–Mo(s)": [2.56, 2.91, 2.99], "Mo1–Si(s)": [2.6, 2.76, 2.83]}, "own_bonds_Å": {"F2–P3": 1.59, "P3–F4": 1.59, "P3–F5": 1.59, "Mo1–P7": 2.35, "F6–P7": 1.58, "P7–F8": 1.61, "P7–F9": 1.59, "Mo1–P11": 2.36, "F10–P11": 1.58, "P11–F12": 1.58, "P11–F13": 1.59}, "bader_charge_e": -0.19, "bader_charges_e": {"Mo1": 0.4, "F2": -0.79, "P3": 2.28, "F4": -0.8, "F5": -0.8, "F6": -0.79, "P7": 2.14, "F8": -0.82, "F9": -0.8, "F10": -0.8, "P11": 2.19, "F12": -0.81, "F13": -0.79}, "work_function_eV": {"clean": 4.7, "with_it": 5.12}, "d_band_centre_of_the_bonded_atoms_when_clean_eV": -0.36, "largest_move_of_a_slab_atom_Å": 0.18, "wavenumbers_cm-1": "93i 29 34 35 36 42 44 56 71 79 90 98 103 120 128 179 192 208 219 257 273 310 340 344 346 352 362 445 476 482 701 766 771 777 791 794 800 811 830", "structure_Å": "Mo1 0.00 0.00 1.04; F2 -1.91 1.25 3.85; P3 -2.48 1.78 2.47; F4 -4.00 1.87 2.96; F5 -2.08 3.31 2.67; F6 -1.51 -1.56 3.67; P7 -0.48 -1.79 2.48; F8 -1.13 -3.18 1.99; F9 0.66 -2.46 3.36; F10 2.76 -0.04 3.06; P11 1.41 0.75 2.78; F12 2.02 2.21 2.87; F13 0.86 0.69 4.27; Mo(s) -0.16 -1.46 -1.57; Mo(s) -0.98 0.88 -1.55; Mo(s) 1.85 0.59 -0.62; Si(s) 1.87 -1.91 0.12; Si(s) 0.29 2.57 0.08; Si(s) -2.22 -0.91 0.03"}}, "notes": ["Whatever has over nine atoms other than H is in a wider cell than the rest. Each energy is taken against its own cell's clean slab."], "run_times": ["a search for a fragment's poses with the learned potential PET-MAD (121 atoms): 1,451 s on 16 vCPUs (AMD EPYC).", "a search for a step's saddles with the learned potential PET-MAD (121 atoms): 3,250 s on 16 vCPUs (AMD EPYC).", "rev-vdW-DF2 search for a saddle and its ends in our DFT code, with the learned potential PET-MAD choosing the steps, 2 runs (121 atoms): 940 to 1,473 s each on 16 vCPUs (AMD EPYC).", "rev-vdW-DF2 relaxation of a slab in our DFT code (108 atoms): 55 s on 16 vCPUs (AMD EPYC).", "rev-vdW-DF2 single point on a slab in our DFT code, with a search for lower electronic states, 3 runs (108 to 121 atoms): 33 to 308 s each on 16 vCPUs (AMD EPYC).", "r²SCAN+rVV10 single point on a slab in our DFT code, with a search for lower electronic states, 2 runs (108 to 121 atoms): 122 to 180 s each on 16 vCPUs (AMD EPYC).", "optB88-vdW single point on a slab in our DFT code, with a search for lower electronic states, 2 runs (108 to 121 atoms): 48 to 120 s each on 16 vCPUs (AMD EPYC).", "RPBE single point on a slab in our DFT code, with a search for lower electronic states, 2 runs (108 to 121 atoms): 31 to 41 s each on 16 vCPUs (AMD EPYC).", "searches for saddles and their ends with a learned potential, and not DFT (121 atoms): 46 s on one shared H100.", "rev-vdW-DF2 force constants of an adsorbate by finite differences in our DFT code, 3 runs (121 atoms): 859 to 1,003 s each on 16 vCPUs (AMD EPYC)."]}